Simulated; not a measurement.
{"formula": "Ag2SO4", "space_group": "I-42m", "property": "second-order optical susceptibility", "method": {"name": "r²SCAN perturbation theory to third order, for the electrons at low frequency with the ions held", "program": "The DFT code, with our own scripts for the figures over directions", "known_error": "In our tests on CdTe, ZnGeP₂, GaAs and ZnO, whose gaps in r²SCAN are under 1.5 eV, the largest entries were 1.2, 1.2, 1.35 and 3.2 times those measured with infrared light (ZnO's by Zu et al., arXiv:2304.14532), and a smaller entry was far rougher."}, "notes": ["The response has local fields but no excitons, and keeps r²SCAN's own gap, which is about 1.4 eV on its k-mesh, though a mesh can miss the band edges.", "d is half of χ⁽²⁾, in Voigt's notation with x, y and z along a, b and c. Symmetry, and Kleinman's at low frequency, gives the entries that aren't listed, and all change sign in the inverted crystal.", "A powder's d is Kurtz and Perry's root mean square over orientations, which ignores phase matching. The largest d is a size, without its sign.", "Miller's ratio is the powder's d over the cube of the mean linear susceptibility.", "A direction in square brackets is a lattice vector's.", "The remaining notes are on the crystal's structure and ground state.", "r²SCAN puts Cu's and Ag's filled d levels too high, so such a compound's gap is typically 0.8 to 1.5 eV too narrow, and can close."], "caution": "The crystal's structure or ground state is in some doubt; see the notes after the results.", "values": {"powder_d_pm_per_V": 0.46, "largest_d_with_pump_and_harmonic_polarised_alike_pm_per_V": 0.62, "light_polarised_for_that_d": "along [111]", "d_pm_per_V": {"d14": 0.54}, "refractive_indices_for_light_polarised": {"across c": 1.761, "along c": 1.779}, "miller_ratio_pm_per_V": 0.048}, "measured": ["Measured on Ag2SO4 (Fddd): refractive index 1.758."], "structure": {"cell": {"a": 5.953, "c": 5.959}, "sites": [["Ag", "4d", 0, 0.5, 0.25], ["S", "2a", 0, 0, 0], ["O", "8i", 0.1459, 0.1459, 0.141]], "relaxed_in": "r²SCAN", "starting_structure": "a calculated one from the Alexandria database"}, "ground_state": {"method": "r²SCAN", "program": "dft", "energy_above_hull_meV_per_atom": 26, "magnetic_order": "none"}, "notes_on_the_results": {"notes": ["The remaining notes are on the crystal's structure and ground state.", "The crystal lies 26 meV per atom above another structure of this formula, one from the Materials Project in space group Fddd."]}, "run_times": {"this_property": ["r²SCAN DFPT Raman tensors and χ⁽²⁾ with their ground state (7 atoms, 5×5×5 k-mesh, further k-points of its own for the field's response): 25 s on 16 vCPUs (AMD EPYC)."]}}